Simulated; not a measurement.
{"conductor": "Mo (bcc)", "space_group": "Im-3m (229)", "shape": "a free-standing (111) film", "atoms_in_the_bare_cut's_repeat": "Mo8", "cover_on_the_upper_face": "N", "nominal_thickness_nm_at_r²SCAN's_lattice": 0.73, "series": ["The (111) films of Mo (bcc), with N on the upper face", "Covers on the 0.73 nm (111) film of Mo (bcc)"], "about": "The ballistic conductance counts the channels that are open along the current, with the atoms at rest. It's the most that this perfect periodic structure could pass, with ideal contacts, and isn't a resistivity: a real line conducts far less once it's longer than a mean free path, and roughness can scatter its surface's states most.", "method": "Plane-wave PAW DFT in VASP, in r²SCAN, PBEsol and RPBE, at 450 eV, with the datasets N and Mo_pv, about 13 Å of vacuum and no dipole correction. The structure is r²SCAN's, and in PBEsol and RPBE it's scaled evenly to that method's own bulk volume, without being relaxed again. The self-consistent run, which gives the work function, has a Gaussian smearing of 0.06 eV, and k-points that span 60 Å or more. In its fixed potential we took the bands and their slopes at 1441 k-points in r²SCAN, on a mesh that is 3 times as fine near the Fermi level. Our own script then continued each level linearly across its cell of that mesh, found the chemical potential at 300 K, and averaged the number of open channels over the electrons' energies. The bulk's values are calculated likewise, along the same direction. The nominal thickness is that of a layer that holds the conductor's atoms at the bulk's mean volume for an atom. The adsorption energy is over the bare film and half of a molecule of N2, at 0 K and with no zero-point energy, so a negative one binds. 1 fΩ m² is 10⁻¹⁵ Ω m², and one quantum is 77.5 µS.", "structure_found_by": "It's a flat cut through the crystal. It keeps r²SCAN's bulk lattice along its plane, in the shortest repeat. PBEsol relaxed all its atoms, both as cut and from a shaken start with no symmetry. The shaken one ended no lower, to within 5 meV, so r²SCAN then relaxed the other. Longer repeats and other packings weren't searched, so it needn't be the lowest form, and a real film might reconstruct or break up. One N atom in each repeat was then set on the upper face at 6 places in turn, and the whole film was shaken and relaxed in PBEsol. Those ended up to 2.28 eV apart, and r²SCAN relaxed the lowest, in any symmetry that it nearly had and that cost it no energy. Other coverages, other orders and starts beneath the face weren't tried. The cover has one atom in each repeat of the bare film, or 5.8 per nm². It's perfectly ordered, so it changes the bands but scatters nothing. Its atoms lie 4.5 Å apart, in rows that are 3.9 Å apart and run at 60° to [10-1] and 30° to [1-21]. r²SCAN's relaxation has 0.1 eV of smearing, and k-points that span 40 Å or more. With those it also tried a start with parallel moments and one with mixed signs. No moment of 0.1 μB stayed that lowers the cell by 3 meV, so the final runs start with no spin.", "tests": "Our sums gave free electrons' exact conductance within 1% in one, two and three dimensions, but they can miscount at a node or a small gap, usually upwards, unless the mesh there is very fine. Several metals' bulk conductances are within about 1% of those that a second code, our DFT code, gave by another method, and CoSi's and CuAl2's within 3%. A finer mesh moved most tested bulks' by at most about 1%. In seven films, of Cu, Ru, Mo, NiAl, MoP, CoSi and NbAs, a cutoff of 600 eV, 5 Å more vacuum, denser k-points or a finer mesh for the bands moved r²SCAN's conductance by at most 1.1%, its excess energy by 0.4% and its work function by 0.03 eV (0.7%). ", "lab_check": "The conductance hasn't been checked against measurements. The work functions missed our check, on 24 clean faces of ten elements, in films of 1.5 nm or more, against Derry, Kern and Worth's recommended values (as arXiv:1902.07811 quotes them). On average r²SCAN's were 0.28 eV (5.9%) off, PBEsol's 0.20 eV (4.2%) and RPBE's 0.41 eV (8.7%), mostly too low, where our mark was 5%. Their changes between faces were 38 to 43% off, against a mark of 35%, though about 89% had the right sign.", "doubts": ["Some of these results are doubtful; see the notes after them."], "results": {"r²SCAN": {"ballistic_conductance_along": {"[10-1]": {"in_quanta_of_2e2_over_h_per_nm_of_width": 3.53, "per_area_of_the_cross_section_per_fOhm_m2": 0.376, "the_bulk's_per_fOhm_m2": 1.15, "over_the_bulk's": 0.327, "over_the_bare_film's": 0.473, "quanta_with_the_chemical_potential_shifted_by_eV": {"-0.2": 5.6, "-0.1": 5.02, "+0.1": 3.57, "+0.2": 5.52}, "conductivity_over_the_bulk's_if_all_states_had_one_lifetime": 0.0921}, "[1-21]": {"in_quanta_of_2e2_over_h_per_nm_of_width": 3.88, "per_area_of_the_cross_section_per_fOhm_m2": 0.413, "the_bulk's_per_fOhm_m2": 1.19, "over_the_bulk's": 0.346, "over_the_bare_film's": 0.509, "quanta_with_the_chemical_potential_shifted_by_eV": {"-0.2": 6.59, "-0.1": 5.76, "+0.1": 3.84, "+0.2": 5.16}, "conductivity_over_the_bulk's_if_all_states_had_one_lifetime": 0.118}}, "density_of_states_at_the_chemical_potential_per_eV_and_atom_of_the_conductor": 0.55, "the_bulk's_density_of_states": 0.543, "mean_of_the_two_faces'_work_functions_eV": 4.01, "adsorption_energy_eV_per_atom": -1.76}, "PBEsol": {"lengths_scaled_by": 0.992, "ballistic_conductance_along": {"[10-1]": {"in_quanta_of_2e2_over_h_per_nm_of_width": 3.73, "per_area_of_the_cross_section_per_fOhm_m2": 0.4, "the_bulk's_per_fOhm_m2": 1.23, "over_the_bulk's": 0.324, "over_the_bare_film's": 0.513, "quanta_with_the_chemical_potential_shifted_by_eV": {"-0.2": 5.19, "-0.1": 5.39, "+0.1": 3.55, "+0.2": 5.63}, "conductivity_over_the_bulk's_if_all_states_had_one_lifetime": 0.0866}, "[1-21]": {"in_quanta_of_2e2_over_h_per_nm_of_width": 4.06, "per_area_of_the_cross_section_per_fOhm_m2": 0.436, "the_bulk's_per_fOhm_m2": 1.28, "over_the_bulk's": 0.341, "over_the_bare_film's": 0.547, "quanta_with_the_chemical_potential_shifted_by_eV": {"-0.2": 6.05, "-0.1": 6.13, "+0.1": 3.79, "+0.2": 5.24}, "conductivity_over_the_bulk's_if_all_states_had_one_lifetime": 0.108}}, "density_of_states_at_the_chemical_potential_per_eV_and_atom_of_the_conductor": 0.624, "the_bulk's_density_of_states": 0.584, "mean_of_the_two_faces'_work_functions_eV": 4.13, "adsorption_energy_eV_per_atom": -1.9}, "RPBE": {"lengths_scaled_by": 1.0062, "ballistic_conductance_along": {"[10-1]": {"in_quanta_of_2e2_over_h_per_nm_of_width": 3.67, "per_area_of_the_cross_section_per_fOhm_m2": 0.388, "the_bulk's_per_fOhm_m2": 1.17, "over_the_bulk's": 0.332, "over_the_bare_film's": 0.507, "quanta_with_the_chemical_potential_shifted_by_eV": {"-0.2": 5.18, "-0.1": 5.28, "+0.1": 3.63, "+0.2": 5.57}, "conductivity_over_the_bulk's_if_all_states_had_one_lifetime": 0.0887}, "[1-21]": {"in_quanta_of_2e2_over_h_per_nm_of_width": 4.03, "per_area_of_the_cross_section_per_fOhm_m2": 0.426, "the_bulk's_per_fOhm_m2": 1.21, "over_the_bulk's": 0.352, "over_the_bare_film's": 0.547, "quanta_with_the_chemical_potential_shifted_by_eV": {"-0.2": 6.06, "-0.1": 6.04, "+0.1": 3.87, "+0.2": 5.17}, "conductivity_over_the_bulk's_if_all_states_had_one_lifetime": 0.113}}, "density_of_states_at_the_chemical_potential_per_eV_and_atom_of_the_conductor": 0.653, "the_bulk's_density_of_states": 0.602, "mean_of_the_two_faces'_work_functions_eV": 3.87, "adsorption_energy_eV_per_atom": -1.31}}, "agreement_on_the_conductance_per_area": {"[10-1]": {"range_across_methods_as_percent_of_their_mean": 6, "it_is": "below the bulk's in every method"}, "[1-21]": {"range_across_methods_as_percent_of_their_mean": 5, "it_is": "below the bulk's in every method"}}, "inside_the_film": {"about": "In r²SCAN. The shares of the conductance along [10-1] weigh each state by its projections on the atoms' spheres, which favour d orbitals.", "layers": 8, "spacings_of_the_top_layers_in_the_bulk_and_here_A": [[0.911, 0.889], [0.911, 0.732], [0.91, 0.97]], "the_cover": {"atoms_per_nm2": 5.8, "height_over_the_conductor's_highest_atom_A": 0.24, "bonds_within_1.25_times_its_shortest_A": {"Mo": [1.94, 2.16, 2.24, 2.24]}, "percent_of_the_conductance": 1.4}, "percent_of_the_conductance_by_layer_from_the_top": [["Mo", 16.4], ["Mo", 9.9], ["Mo", 14.8], ["Mo", 7.4], ["Mo", 8.5], ["Mo", 14.9], ["Mo", 12.7], ["Mo", 14.0]]}, "structure_in_r²SCAN": {"repeat_A": [[4.4605, 0.0, 0.0], [2.2303, 3.8629, 0.0]], "currents'_directions": {"[10-1]": [1.0, 0.0, 0.0], "[1-21]": [0.0, -1.0, 0.0]}, "atoms_A": [["Mo", 2.245, 1.296, 7.715], ["Mo", 0.042, 0.024, 8.47], ["Mo", 4.489, 2.592, 9.258], ["Mo", 2.279, 1.316, 10.184], ["Mo", 0.028, 0.016, 11.155], ["Mo", 4.56, 2.633, 12.125], ["Mo", 2.23, 1.287, 12.857], ["Mo", 0.171, 0.098, 13.745], ["N", 3.599, 2.078, 13.981]]}, "notes_on_the_results": {"doubts": ["In PBEsol the conductance changes by over half within 0.1 eV of the chemical potential, so a small error in the levels would move it much."]}, "run_times": ["r²SCAN relaxation of a bulk crystal, in VASP, 2 runs (1 atoms): 13 to 24 s each on 16 vCPUs (AMD EPYC).", "r²SCAN bands of a bulk crystal, in VASP (1 atoms): 185 s on 16 vCPUs (AMD EPYC).", "PBEsol relaxation of a bulk crystal, in VASP, 2 runs (1 atoms): 6 to 12 s each on 16 vCPUs (AMD EPYC).", "PBEsol bands of a bulk crystal, in VASP (1 atoms): 104 s on 16 vCPUs (AMD EPYC).", "RPBE relaxation of a bulk crystal, in VASP, 2 runs (1 atoms): 9 to 10 s each on 16 vCPUs (AMD EPYC).", "RPBE bands of a bulk crystal, in VASP (1 atoms): 79 s on 16 vCPUs (AMD EPYC).", "PBEsol relaxation of a film, in VASP, 9 runs (8 to 9 atoms): 81 to 2,376 s each on 16 vCPUs (AMD EPYC, Intel Xeon).", "r²SCAN relaxation of a film, in VASP, 2 runs (8 to 9 atoms): 349 to 688 s each on 16 vCPUs (AMD EPYC, Intel Xeon).", "r²SCAN single point of a film, in VASP, 5 runs (8 to 9 atoms): 119 to 742 s each on 16 vCPUs (AMD EPYC, Intel Xeon).", "r²SCAN bands of a film, in VASP, 2 runs (8 to 9 atoms): 8,057 to 8,972 s each on 16 vCPUs (AMD EPYC, Intel Xeon).", "r²SCAN single point of a bulk crystal, in VASP (1 atoms): 40 s on 16 vCPUs (AMD EPYC).", "PBEsol bands of a film, in VASP, 2 runs (8 to 9 atoms): 1,044 to 4,174 s each on 16 vCPUs (AMD EPYC).", "PBEsol single point of a bulk crystal, in VASP (1 atoms): 35 s on 16 vCPUs (AMD EPYC).", "RPBE bands of a film, in VASP, 2 runs (8 to 9 atoms): 890 to 3,210 s each on 16 vCPUs (AMD EPYC).", "RPBE single point of a bulk crystal, in VASP (1 atoms): 20 s on 16 vCPUs (AMD EPYC).", "r²SCAN relaxation of a molecule, in VASP, 2 runs (2 atoms): 21 to 35 s each on 16 vCPUs (AMD EPYC).", "r²SCAN single point of a molecule, in VASP (2 atoms): 20 s on 16 vCPUs (AMD EPYC).", "PBEsol single point of a film, in VASP (8 atoms): 75 s on 16 vCPUs (Intel Xeon).", "PBEsol relaxation of a molecule, in VASP, 2 runs (2 atoms): 8 to 25 s each on 16 vCPUs (AMD EPYC, Intel Xeon).", "PBEsol single point of a molecule, in VASP (2 atoms): 11 s on 16 vCPUs (AMD EPYC).", "RPBE single point of a film, in VASP (8 atoms): 104 s on 16 vCPUs (Intel Xeon).", "RPBE relaxation of a molecule, in VASP, 2 runs (2 atoms): 7 to 18 s each on 16 vCPUs (AMD EPYC, Intel Xeon).", "RPBE single point of a molecule, in VASP (2 atoms): 19 s on 16 vCPUs (AMD EPYC)."]}